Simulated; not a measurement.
{"formula": "LiHC2O2", "space_group": "P-1", "property": "lattice thermal conductivity", "of": {"temperature_K": 600}, "method": {"name": "the phonons' Boltzmann equation with three-phonon, four-phonon and isotope scattering, and wave-like tunnelling between branches, on forces from r²SCAN", "program": "The DFT code, phono3py 4.13 and FourPhonon 1.3, with our own scripts for the force constants", "known_error": "In our tests near 300 K, some in PBEsol, crystals that were too anharmonic for this method or had imaginary modes came out at 0.3 to 4 times the measured value."}, "notes": ["An element's sites are numbered in the order in which the structure lists them.", "Wavevectors q are in the reciprocal axes of the conventional cell.", "The remaining notes are on the crystal's structure and ground state.", "The gap in r²SCAN is typically 20 to 30% too narrow, by our tests."], "caution": "Some of these results are doubtful; see the notes after them.", "structure": {"cell": {"a": 3.329, "b": 4.932, "c": 7.445, "alpha": 77.04, "beta": 86.69, "gamma": 78.76}, "sites": [["Li", "2i", 0.0504, 0.3222, 0.3779], ["H", "2i", 0.3568, 0.3225, 0.9499], ["C", "2i", 0.3, 0.0619, 0.7527], ["C", "2i", 0.4175, 0.1058, 0.9323], ["O", "2i", 0.0968, 0.2726, 0.6457], ["O", "2i", 0.3971, 0.8182, 0.7165]], "relaxed_in": "r²SCAN", "starting_structure": "a measured one from the Crystallography Open Database"}, "values": {"conductivity_W_per_m_K": null}, "ground_state": {"method": "r²SCAN", "program": "dft", "energy_above_hull_meV_per_atom": 159, "magnetic_order": "none"}, "notes_on_the_results": {"notes": ["The conductivity isn't settled, since the calculation gives its phonons a mean width of 31.3% of their frequencies, counting none as over 100%, which is too wide for the method, whose limit is 8%. That width may be the method's error, since the crystal has stiff bonds, with phonons up to 3176 cm⁻¹, and where such bonds swing, as in a molecular ion, this method can overstate four-phonon scattering. Without four-phonon scattering, whose calculated rates are unsure once they are so high, the mean width would be 2.9%. The fitted force constants give no imaginary phonon.", "The solution itself came to 2.49 W/(m K), as a mean over directions. That and the figures below may be far off, and count as no values. In our tests, crystals that were too anharmonic mostly came out at 0.4 to 0.9 times their measured conductivities, but CuI at 4 times. The force constants were fitted to the forces in 142 randomly displaced supercells, with Born charges found by perturbation theory with r²SCAN.", "By direction, the solution came to 1.56 W/(m K) along a, 3.08 along b and 2.75 along c, and its principal values are 0.89, 3.09 and 3.48. The lowest lies 32° from a.", "The heat capacity is 3.14 MJ/(m³ K). In displacements as large as classical thermal motion's, the cubic forces are 19% of the harmonic ones. The strongest bonds set that figure, which says little of a loosely held atom. Over all the modes, most of which carry little heat, the phonons' widths are on average 31.3% of their frequencies, and would be 2.9% without four-phonon scattering. Four-phonon collisions make 50% of the scattering of those that carry the heat.", "Half of the heat is carried by phonons below 57 cm⁻¹, and nine tenths below 297, in a spectrum that reaches 3176 and whose widest gap runs from 1702 to 3167. Half is carried by free paths of over 9.8 nm, in modes that hold 0.47% of the heat capacity. Half is carried by phonons that are faster than 3.8 km/s, and half by those that live longer than 2.2 ps. These medians follow whichever modes still carry the heat, so more scattering can raise them. Those figures are of the mean over directions. In the worst one, half of the heat is carried by modes that hold 0.40% of the heat capacity, and the carriers' velocities have a median component that way of 2.1 km/s, and their lifetimes a median of 2.0 ps. In the best, those are 0.22%, 3.5 km/s and 2.3 ps.", "By frequency, in steps of 50 cm⁻¹ from zero, the shares of the heat are 45, 33, 8, 1, 2, 2, 1, 2 and 2%, with 5% above 450. By branch, counted from the lowest at each wavevector, the first 6 carry 38, 35, 12, 0, 0 and 0%, and the other 30 together 15%.", "These are the 8 modes with the largest shares of the heat on this mesh of 819 wavevectors, each with its number of equivalent wavevectors, its frequency, speed and lifetime, and their joint share: branch 1 at q = (1/13, 0, 0), ×2, 24 cm⁻¹, 4.3 km/s, 15 ps, 3.8%; branch 2 at q = (1/13, 0, 0), ×2, 31 cm⁻¹, 6.8 km/s, 5.9 ps, 3.7%; branch 2 at q = (0, 1/9, 0), ×2, 33 cm⁻¹, 5.0 km/s, 8.5 ps, 2.8%; branch 2 at q = (0, 1/9, 1/7), ×2, 42 cm⁻¹, 5.0 km/s, 7.9 ps, 2.4%; branch 1 at q = (1/13, 0, −1/7), ×2, 22 cm⁻¹, 4.8 km/s, 8.5 ps, 2.1%; branch 2 at q = (0, 0, 1/7), ×2, 22 cm⁻¹, 4.3 km/s, 11 ps, 2.1%; branch 2 at q = (1/13, 1/9, 0), ×2, 30 cm⁻¹, 4.2 km/s, 9.1 ps, 2.0%; branch 3 at q = (1/13, 0, 0), ×2, 44 cm⁻¹, 5.6 km/s, 4.5 ps, 1.9%. The modes nearest Γ also stand for the longer waves that the mesh misses, so their shares, and those of the lowest frequencies, depend on the mesh. The four-phonon rates are sampled at random, so the lifetime and share of a mode that is scattered mostly that way can be far off.", "It would be 128% higher without four-phonon scattering, the same with one isotope of each element, and the same by relaxation times, which treat every collision as resisting the flow. The rise without four-phonon scattering is more than those collisions' share suggests, partly since it rests on modes with little other scattering, which are sampled coarsely. Tunnelling between modes gives 50% of it, or 1.2 W/(m K), which is left out of the shares of the heat above. Our own correction for the longest sound waves, which phono3py's mesh samples poorly, gives 8% of the conductivity. In grains of 100 nm, whose walls scatter every phonon, it is 2.29 W/(m K), or 92% as much. That includes 1.2 W/(m K) of tunnelling, which was calculated again with the walls' scattering added to the modes' widths. Of the heat in those grains, tunnelling aside, half is carried below 62 cm⁻¹ and nine tenths below 355, and the lowest three branches carry 82%. With tunnelling, the conductivity within such a grain is 1.39 W/(m K) along a, 2.91 along b and 2.52 along c. Tunnelling isn't calculated again for the mean values without four-phonon scattering and with one isotope of each element, but is held at 1.2 W/(m K).", "By the fitted force constants, the lowest optical mode at Γ is 110 cm⁻¹, moving the atoms mostly along a, with 54% of its kinetic energy on O (32% on O2 and 22% on O1), 29% on C (19% on C1 and 10% on C2) and 13% on Li; and the lowest mode of the waves that double the cell, at q = (0, 0, 1/2), is 53 cm⁻¹, moving the atoms mostly along a, with 67% of its kinetic energy on O (36% on O2 and 31% on O1), 18% on C (16% on C1) and 15% on Li. A mode can be low because its atoms are heavy, so these shares needn't show which atom is held most loosely.", "At 600 K its phonons are strongly damped. Heat then also shifts their frequencies, which is left out, and can change the value by a third or more. The widths and the four-phonon share may be too high, and the conductivity too low, since the crystal has stiff bonds, with phonons up to 3176 cm⁻¹, and where such bonds swing, as in a molecular ion, this method can overstate four-phonon scattering. Hydrogen's zero-point motion is large, and its effect on the force constants is left out. In our test, r²SCAN gave LiH 1.5 times its measured conductivity, and NaH 3 times a pressed pellet's.", "A separate calculation of its harmonic spectrum, by frozen waves, found no imaginary mode at its own wavevectors."]}, "run_times": {"this_property": ["Drawing of randomly displaced supercells: 2 s on 4 vCPUs (AMD EPYC).", "r²SCAN single point, 56 runs: from 4 s (60 atoms, 8 k-points) to 9 s (60 atoms, 12 k-points) on 16 vCPUs (AMD EPYC), summing to 5.7 min.", "r²SCAN single point, 90 runs: from 6 s (36 atoms, 2×2×2 k-mesh) to 13 s (60 atoms, 4 k-points) on 4 vCPUs (AMD EPYC), summing to 14 min.", "r²SCAN DFPT permittivity and Born charges with their ground state (12 atoms, 100 k-points, further k-points of its own for the field's response): 8 s on 16 vCPUs (AMD EPYC).", "phono3py and FourPhonon, phonon Boltzmann transport with three-phonon scattering and randomly sampled four-phonon processes, after a fit of force constants to given forces (12 atoms, 819 three-phonon q-points): 8.1 min on 16 vCPUs (AMD EPYC).", "Together these used 4.7 vCPU-hours."]}}